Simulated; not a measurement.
{"formula": "Ca2AgGe3", "space_group": "Fmmm", "property": "optical response and colour of a metal", "method": {"name": "r²SCAN", "program": "dft", "known_error": "In our tests on 21 metals, its reflectance near 633 nm missed the measured one by 4 percentage points in the median, but by 19 to 28 in copper, TiN and AuAl₂, and in an earlier test by 38 in VN."}, "notes": ["The spectrum is that of independent particles, without local fields or spin–orbit coupling. The free electrons' damping isn't calculated, but taken as 0.1 eV. The transitions between bands are smeared by 0.1 eV, and their lifetimes, which would smooth peaks and dips, are left out.", "A reflectance is a flat surface's at normal incidence, and the colour is that of its mirror reflection in daylight. They and ε are means over polarisations. The film is free-standing and has that mean ε, and the sunlight is AM1.5G. The sphere is far smaller than the wavelength, and a value for a range is a mean over photon energy. The dip is the lowest clear local minimum from 390 to 750 nm, and its place is only rough.", "The lowest plasmon is taken as the first energy at which ε₁ rises through zero with an ε₂ under 2, or under 5 if that zero is sharp. The strongest peak of energy loss can lie far higher. Over 8 eV ε₁ often grazes zero, so the plasmon can be many eV wide, and another zero could have counted. Its energy hasn't been tested against measurement."], "values": {"unscreened_plasma_energy_of_free_electrons_eV": 2.03, "least_unscreened_plasma_energy_over_polarisations_eV": 1.63, "polarisation_of_plasmon_and_onset": "along b", "lowest_plasmon_eV": 13.13, "interband_onset_eV": null, "reflectance_percent": {"450 nm": 47, "550 nm": 47, "633 nm": 42, "650 nm": 41}, "permittivity_at_633_nm": {"ε1": 16, "ε2": 15}, "dip_in_reflectance": {"wavelength_nm": 700, "reflectance_percent": 41}, "interband_ε2": {"0.5 eV": 12, "0.75 eV": 16, "1 eV": 18, "1.25 eV": 13, "1.5 eV": 13, "2 eV": 16, "3 eV": 14, "5 eV": 6.7}, "colour_CIELAB": {"L*": 74, "a*": -3, "b*": -1, "C*": 4}, "sunlight_absorbed_by_an_opaque_piece_percent": 55, "daylight_through_a_10_nm_film_percent": 21, "width_of_hyperbolic_range_eV": 0.0, "absorption_of_a_small_sphere_in_water_um2_per_um3": {"400 to 700 nm": 11, "700 to 1350 nm": 5.4}, "mean_interband_ε2_from_800_to_2500_nm": 15}, "structure": {"cell": {"a": 8.656, "b": 8.544, "c": 14.774}, "sites": [["Ca", "8f", 0.25, 0.25, 0.25], ["Ca", "8g", 0.2461, 0, 0], ["Ag", "8i", 0, 0, 0.3334], ["Ge", "8i", 0, 0, 0.1641], ["Ge", "16m", 0, 0.2475, 0.0819]], "relaxed_in": "r²SCAN", "starting_structure": "a calculated one from the Open Quantum Materials Database"}, "ground_state": {"method": "r²SCAN", "program": "dft", "energy_above_hull_meV_per_atom": 1, "magnetic_order": "none"}, "notes_on_the_results": {"notes": ["The free electrons' plasma energy is 2.03 eV (1.6 along a, 2.4 along b and 2.0 along c). The plasmon is given for light polarised along b, where the crystal conducts best. That polarisation's ε₁ first rises through zero at 0.48 eV, but with an ε₂ of 11 that is too damped to count as a plasmon. The lowest zero that is sharp, or has little loss, is the plasmon at 13.13 eV.", "Up to 8 eV, the mean ε₂ of the transitions between bands has local peaks of 19 at 0.9 eV and 23 at 2.3 eV. For light polarised along b, the ε₂ of the transitions between bands is already over 1 at 0.3 eV, the lowest energy that is looked at, so no onset is given. A clear window, in which it stays under 1 just above the plasmon, is looked for only where the plasmon lies under 5 eV.", "At 633 nm, by axis, ε is 4.9 + 6.3i along a, 20 + 20i along b and 22 + 18i along c. Depending on the polarisation, it reflects 28% along a, 50% along b and 49% along c, a contrast of 22 points.", "The absorption of a small sphere of it in water has no strong, clear peak between 0.5 and 5 eV, but rises to 70 μm² per μm³ by 5 eV. The sphere's plasmon needs ε₁ near −3.5 and a small ε₂.", "From 2.57 eV to 6.20 eV, ε₁ is negative for one polarisation and positive for another, and that is the widest of several such stretches. But to count as hyperbolic it has to be larger in size than ε₂ in both, and no such range is 0.05 eV wide. Within that stretch it comes nearest at 3.96 eV, where ε is 3.6 + 8.5i along a, −3.5 + 12i along b and −4.8 + 11i along c."]}, "run_times": {"this_property": ["r²SCAN single point with independent-particle optics (12 atoms, 200 k-points, 100-point k-mesh for the optics, 180 bands, k·p interpolation between the k-points): 2.5 min on 4 vCPUs (Intel Xeon)."]}}